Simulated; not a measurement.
{"formula": "TlVI4", "space_group": "P-1", "property": "relaxed structure and formation energy", "method": {"name": "r²SCAN+U+rVV10 (U = 1 eV on V)", "program": "our DFT code", "known_error": "On oxides and halides with a U in our tests, it missed measured formation enthalpies by 0.03 eV per atom and volumes by 2% on average. Its competing phases and elements may have used any of our builds. Put on one zero, their energies agreed within 0.13 meV per atom in nine of ten, but about one magnetic run in fifty ended in another state."}, "notes": ["A learned potential took the relaxation's first steps, and DFT finished it. No distortion of lower symmetry was looked for, except any that an order of spins or orbitals brings, so the crystal may be unstable against one.", "The values with spin–orbit coupling rest on a further run, with no atom moved and the spins started along c. All the others leave it out. In our tests on six compounds, our DFT code and VASP differed by 0.01 eV per atom on average in the coupling's effect on the formation energy.", "The hull is built from a list of measured and predicted phases of these elements, in the same method. Most of those were relaxed by a learned potential and then loosely by DFT, which in a few left the potential's cell as it was.", "The energies of the metals with a U, and of O₂, F₂ and Cl₂, each have a shift that is fitted to measured formation enthalpies.", "A label such as I1 counts that element's sites, in the structure's order.", "The formation energy is relative to hcp Tl, V's fitted energy and solid I₂.", "Our list of phases has no other structure of this formula, so none was compared.", "In our tests on five chlorides and bromides, the gap in r²SCAN with a U was up to 1.5 eV too narrow.", "With spin–orbit coupling a gap in r²SCAN+U+rVV10 is usually too narrow, so it needn't be nearer the real one than the gap without.", "r²SCAN+U+rVV10 can choose the wrong magnetic order, or give one to a crystal that really has none.", "With a U, an order of the d orbitals can distort a crystal far more than it really does."], "caution": "Some of these results are doubtful; see the notes after them.", "structure": {"cell": {"a": 4.113, "b": 6.985, "c": 8.461, "alpha": 106.01, "beta": 90.31, "gamma": 106.49}, "sites": [["Tl", "1a", 0, 0, 0], ["V", "1f", 0.5, 0, 0.5], ["I", "2i", 0.1202, 0.2365, 0.4141], ["I", "2i", 0.3603, 0.7235, 0.1871]], "relaxed_in": "r²SCAN+U+rVV10 (U = 1 eV on V)", "before_relaxation": {"source": "a calculated one from the Alexandria database", "space_group": "C2/m", "cell": {"a": 14.326, "b": 4.17, "c": 8.463, "beta": 105.37}, "sites": [["Tl", "2a", 0, 0, 0], ["V", "2d", 0, 0.5, 0.5], ["I", "4i", 0.1101, 0, 0.4139], ["I", "4i", 0.375, 0, 0.1916]]}}, "values": {"formation_energy_eV_per_atom": -0.585, "energy_above_hull_meV_per_atom": 51, "band_gap_eV": 0.12, "gap_is_direct": false, "least_direct_gap_eV": 0.3, "density_g_per_cm3": 5.68, "volume_Å3_per_atom": 37.18, "magnetic_order": "ferromagnetic", "kind_of_order_is_decided_in_this_method": false, "net_moment_μB_per_formula_unit": 2.0, "formation_energy_with_spin_orbit_eV_per_atom": -0.548, "band_gap_with_spin_orbit_eV": 0.0, "dimensions_of_bonding": 2, "is_polar": false, "nearest_neighbours_Å": {"V–I": 2.76, "Tl–I": 3.4}, "neighbours": {"Tl": "6 I (2 at 3.40, 2 at 3.42 and 2 at 3.46 Å)", "V": "6 I (2 at 2.76, 2 at 2.79 and 2 at 2.84 Å) [VI₆ octahedron, angles 86 to 94°]", "I1": "2 V at 2.79 and 2.84 Å (94° apart) and 1 Tl at 3.40 Å", "I2": "1 V at 2.76 Å and 2 Tl at 3.42 and 3.46 Å"}, "lowest_mixture_of_other_formulas": [{"formula": "VI2", "space_group": "P-3m1", "share_of_atoms": 0.438, "formation_energy_eV_per_atom": -0.774, "structure_is_from": "the Materials Project"}, {"formula": "TlI3", "space_group": "Pnma", "share_of_atoms": 0.333, "formation_energy_eV_per_atom": -0.383, "structure_is_from": "the Materials Project"}, {"formula": "Tl4VI6", "space_group": "P4/mnc", "share_of_atoms": 0.229, "formation_energy_eV_per_atom": -0.741, "structure_is_by_analogy": true}], "energy_above_that_mixture_meV_per_atom": 51}, "notes_on_the_results": {"notes": ["The crystal's relaxation began in space group C2/m with 6 atoms in the primitive cell, and didn't keep that symmetry.", "Through its 6 I, Tl shares edges with 2 Tl and 4 V. Through its 6 I, V shares edges with 4 Tl and 2 V.", "The strongest bonds, judged by their lengths, form layers, and the shortest contact between those is I–I at 3.97 Å.", "The magnetic order is undecided, since the lowest states are too close to rank with confidence.", "Occupations of the d shells' natural orbitals, out of 1 for each spin, with U = 1 eV on V: V, majority 0.99 × 2, 0.42, 0.29, 0.27 and minority 0.24, 0.21, 0.09, 0.05, 0.04.", "The electrons with a U may settle in several states, and this is the lowest that a search found in this cell. The orbitals with a U have less symmetry than the starting structure, and the atoms were free to follow.", "The band gap is indirect, from the zone-boundary point k = (0, 0, 0.5) to a point near k = (0.34, −0.65, 0.1). Both edges of the gap belong to the majority spin. The least direct gap within one spin lies at a point near k = (0.17, −0.19, 0.21). Here k is in the reciprocal axes of the conventional cell.", "With spin–orbit coupling it has no gap, as the valence and conduction bands, of both spins together, overlap by at least 0.11 eV."]}, "run_times": {"relaxation_and_ground_state": ["The learned potential PET-OMat, first guess at the structure, which DFT may not use (6 atoms): 14 s on 4 vCPUs (Intel Xeon).", "Our DFT code, r²SCAN+U+rVV10 single point, 15 runs (6 atoms): from 11 s (24 k-points, spin-polarised, light settings) to 42 s (48 k-points, spin-polarised) on 4 vCPUs (Intel Xeon), summing to 7.0 min.", "Our DFT code, r²SCAN+U+rVV10 single point, 12 runs (spin-polarised): from 8 s (12 atoms, 36 k-points, light settings) to 23 s (6 atoms, 192 k-points) on 16 vCPUs (Intel Xeon), summing to 3.1 min.", "Our DFT code, r²SCAN+U+rVV10 search for the lowest filling of the orbitals, 3 runs (6 atoms, 12 k-points, spin-polarised, light settings): 35 s to 4.0 min each on 4 vCPUs (Intel Xeon), summing to 6.5 min.", "Our DFT code, r²SCAN+U+rVV10 relaxation, 6 runs (spin-polarised): from 22 s (6 atoms, 84 k-points, 4 steps) to 71 s (6 atoms, 192 k-points, 5 steps) on 16 vCPUs (Intel Xeon), summing to 4.7 min.", "Our DFT code, r²SCAN+U+rVV10 single point with band energies, 4 runs (6 atoms, spin-polarised): from 15 s (72 k-points, bands at 20 k-points) to 48 s (192 k-points, bands at 67 k-points) on 16 vCPUs (Intel Xeon), summing to 2.0 min.", "Our DFT code, r²SCAN+U+rVV10+SOC single point with band energies (6 atoms, 72 k-points, bands at 20 k-points): 37 s on 16 vCPUs (Intel Xeon).", "Together these used 3.7 vCPU-hours."]}}